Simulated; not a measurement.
{"film": "amorphous Ga₂O₃", "defect": "an oxygen vacancy", "method": "Plane-wave PAW DFT in VASP 6.6.1, with the potentials In_d, Ga_d_GW, Zn, O and H, at 450 eV, in a periodic amorphous cell of about 72 metal atoms, made self-consistent at the one k-point (¼, ¼, ¼). Each run begins with a rough one in PBEsol, which in a charged cell gives a BRMIX warning, as it starts from neutral atoms. Every run is a single point at a structure that r²SCAN relaxed in our DFT code, in a cell that a learned potential had quenched. A defect's structure is a minimum from a search about one site. It needn't be the lowest there, nor its charge the stable one. The cell has one defect for about 100 O, and a uniform background cancels any charge. Its O are matched to the perfect film's by the least movement, which also names any vacant site, and a distance from the defect is from the nearest of that site and its H. The O K edge is the absorption of X-rays by one O's 1s electron, in the dipole approximation, as the mean of three polarisations. The cell is made self-consistent, without spin, with a whole 1s electron or half of one taken from that O and from the cell, in the meta-GGA r²SCAN or LAK. With that density held, the empty levels are found at four special k-points. A line's energy is its level, plus the cost in total energy of the whole hole in the same functional, plus one constant for each method, which puts crystalline ZnO's highest peak at 537.6 eV, the median of seven published spectra, which span 1.1 eV. Lines are Gaussians, 1 eV wide at half height, and there are no vibrations or excitations of a second electron. Everything is for 528 to 548 eV. The edge is where the cross-section first reaches 0.25 Mb, the mean energy is weighted by it, and a peak is a maximum that stands out by 3% of the highest. An initial-state shift is the depth of r²SCAN's 1s level with no hole, less the mean in the perfect cell. For that, the levels of the half of the atoms that lie furthest from the defect are aligned with the perfect cell's. The O is the hydroxyl's, or at a vacancy the one within 4 Å whose level the vacancy changes most, up or down. It's compared with the O at the same site of the perfect film. A film's spectrum would be the mean over all its O. In, Ga and Zn count as bonded to O within 2.65, 2.35 and 2.5 Å, and to H within 2.45, 2.2 and 2.25, and H to O within 1.3.", "film's_making": "The film is modelled by 8 cubic, periodic and stoichiometric cells of 180 atoms, with no surface and no hydrogen of their own. A learned potential cooled each from a melt, at 10 K/ps from 1,900 to 700 K, at no pressure. r²SCAN relaxed the cells to zero pressure, though a cube keeps a shear stress of about 1 GPa, and aged them: it put a vacancy (neutral, and +2) or a proton at each O, or a hydride beside each metal atom, relaxed, undid that and relaxed again, and kept any form that was over 0.04 eV lower with no O–O or metal–metal bond. A wider search can still find lower ones. A sputtered or ALD film isn't made so, and its structure may differ.", "known_errors": "At three sites in r²SCAN with a whole hole, a 3×3×3 mesh in place of the four k-points changed the cross-section by 1% on average, and moved the edge and peaks by at most 0.1 eV, though a faint peak can come or go. No larger cell was tried, and no second code has repeated a spectrum.", "lab_check": "Six measured peaks of crystalline β-Ga₂O₃, In₂O₃ and Mg(OH)₂ were compared with our nearest ones. On the scale that we had fixed beforehand, from the highest peaks of ZnO and MgO, r²SCAN's with a whole hole were 1.0 eV off on average, or 30% of the peaks' spacing, which misses our bar of 15%. That matched different peaks of MgO, so after seeing the spectra we set the scale here on ZnO alone. On it the miss is 0.5 eV (15%) with a whole hole in either functional, which is no fresh test. Half a hole does as well on the oxides, but gives no separate first peak in the hydroxide. The heights weren't checked, and we found no measured spectrum of a film like these or of a defect.", "series": "O K edges: oxygen vacancies in amorphous Ga₂O₃", "cell": {"name": "cell 4, site 179", "atoms_with_no_defect": "Ga72 O108", "side_Å": 12.82, "film's_density_g/cm³": 5.26}, "charge": "0", "metals_about_the_vacant_site_in_the_perfect_film": "Ga3", "atoms_within_4_Å_of_the_defect_or_described_below,_by_their_numbers_in_this_cell,_xyz_in_Å": "the vacant site: 0.00 0.00 0.00; Ga 8: 0.99 -0.01 1.27; Ga 66: -1.40 -0.42 0.69; O 167: 0.97 1.42 -1.78; O 174: 2.13 1.40 0.99; O 127: -0.92 -2.03 1.71; Ga 47: 1.41 -0.17 -2.60; O 120: -2.60 -1.40 -0.41; O 75: 2.06 -1.55 1.53; Ga 22: 1.83 2.48 -0.59; O 122: 0.43 -0.02 3.12; O 171: -2.43 0.62 2.04; O 166: -1.81 1.37 -2.61; O 103: 0.83 -1.90 -2.86; O 72: 0.56 -3.56 -0.34; O 123: -3.32 1.51 -0.28; O 89: -1.67 3.27 0.37; Ga 34: 2.13 -3.08 0.52; Ga 69: -0.04 -1.81 3.36; Ga 6: -2.31 2.77 -1.38", "O": "atom 171", "is": "the most changed O within 4 Å", "neighbours_(and_how_many_O_each_metal_has)": "Ga at 1.83 Å (4 O), Ga at 1.92 Å (5 O), Ga at 1.99 Å (3 O)", "from_the_defect_Å": 3.23, "in_the_perfect_film": "Ga at 1.86 Å (4 O), Ga at 1.90 Å (4 O), Ga at 1.94 Å (5 O)", "moved_from_there_Å": 0.05, "initial-state_shift_in_r²SCAN_eV": 0.44, "of_which_the_change_from_the_perfect_film_eV": -0.39, "absorption_in_the_perfect_film": {"cross-section_in_Mb_at_every_0.5_eV_from_528_eV": {"r²SCAN, whole hole": "0.00 0.00 0.00 0.00 0.00 0.00 0.00 0.00 0.00 0.02 0.10 0.42 1.04 1.61 1.69 1.41 1.07 0.85 0.90 0.97 0.80 0.60 0.53 0.49 0.41 0.37 0.40 0.40 0.38 0.36 0.36 0.37 0.37 0.34 0.32 0.32 0.30 0.27 0.27 0.28 0.28", "r²SCAN, half a hole": "0.00 0.00 0.00 0.00 0.00 0.00 0.00 0.00 0.01 0.04 0.12 0.27 0.54 0.93 1.31 1.58 1.54 1.30 1.26 1.24 1.04 0.92 0.82 0.66 0.56 0.55 0.55 0.51 0.47 0.46 0.47 0.47 0.43 0.41 0.40 0.37 0.33 0.31 0.31 0.32 0.30", "LAK, whole hole": "0.00 0.00 0.00 0.00 0.00 0.00 0.00 0.00 0.00 0.02 0.12 0.50 1.14 1.64 1.65 1.34 1.00 0.86 0.91 0.88 0.68 0.54 0.50 0.46 0.38 0.36 0.38 0.39 0.37 0.35 0.35 0.36 0.35 0.31 0.30 0.32 0.30 0.28 0.28 0.28 0.29"}, "peaks_in_eV_(and_Mb)": {"r²SCAN, whole hole": "534.8 (1.72), 537.4 (0.98)", "r²SCAN, half a hole": "535.7 (1.61)", "LAK, whole hole": "534.7 (1.71), 537.2 (0.93)"}, "edge_eV": {"r²SCAN, whole hole": 533.3, "r²SCAN, half a hole": 533.45, "LAK, whole hole": 533.23}, "mean_energy_eV": {"r²SCAN, whole hole": 538.42, "r²SCAN, half a hole": 538.89, "LAK, whole hole": 538.36}}, "absorption_with_the_defect": {"cross-section_in_Mb_at_every_0.5_eV_from_528_eV": {"r²SCAN, whole hole": "0.00 0.00 0.00 0.00 0.00 0.00 0.00 0.00 0.03 0.13 0.42 0.84 1.09 1.24 1.16 1.01 1.09 1.18 1.07 0.86 0.71 0.62 0.49 0.39 0.35 0.38 0.40 0.40 0.40 0.41 0.40 0.38 0.37 0.36 0.33 0.30 0.28 0.29 0.31 0.31 0.32", "r²SCAN, half a hole": "0.00 0.00 0.00 0.00 0.00 0.00 0.00 0.02 0.05 0.16 0.36 0.55 0.75 0.92 0.99 1.21 1.43 1.44 1.33 1.17 1.08 0.91 0.68 0.56 0.54 0.53 0.50 0.47 0.52 0.53 0.48 0.47 0.46 0.43 0.37 0.33 0.34 0.35 0.35 0.35 0.36", "LAK, whole hole": "0.00 0.00 0.00 0.00 0.00 0.00 0.00 0.01 0.05 0.16 0.49 0.88 1.10 1.23 1.13 1.00 1.12 1.18 0.99 0.74 0.62 0.55 0.45 0.38 0.36 0.38 0.40 0.39 0.39 0.40 0.39 0.36 0.33 0.33 0.32 0.30 0.29 0.30 0.31 0.32 0.32"}, "peaks_in_eV_(and_Mb)": {"r²SCAN, whole hole": "534.6 (1.25), 536.5 (1.18), 542.5 (0.41)", "r²SCAN, half a hole": "536.2 (1.45), 542.3 (0.53)", "LAK, whole hole": "534.5 (1.23), 536.4 (1.19), 540.9 (0.40)"}, "edge_eV": {"r²SCAN, whole hole": 532.76, "r²SCAN, half a hole": 532.73, "LAK, whole hole": 532.68}, "mean_energy_eV": {"r²SCAN, whole hole": 538.42, "r²SCAN, half a hole": 538.81, "LAK, whole hole": 538.35}}, "change_from_the_perfect_film_eV": {"edge": {"r²SCAN, whole hole": -0.54, "r²SCAN, half a hole": -0.72, "LAK, whole hole": -0.55}, "mean energy": {"r²SCAN, whole hole": -0.01, "r²SCAN, half a hole": -0.08, "LAK, whole hole": 0.0}}, "run_times": ["r²SCAN ground state, with core levels and field gradients, in VASP, 2 runs (179 to 180 atoms): 483 to 690 s each on 16 vCPUs (Intel Xeon).", "r²SCAN single point with a core hole, and its absorption at that density, in VASP, 2 runs (179 to 180 atoms): 2,223 to 2,591 s each on 16 vCPUs (AMD EPYC, Intel Xeon).", "r²SCAN single point with half a core hole, and its absorption at that density, in VASP, 2 runs (179 to 180 atoms): 1,665 to 1,985 s each on 16 vCPUs (Intel Xeon).", "LAK single point with a core hole, and its absorption at that density, in VASP, 2 runs (179 to 180 atoms): 1,400 to 2,352 s each on 16 vCPUs (AMD EPYC, Intel Xeon).", "LAK ground state, with core levels and field gradients, in VASP, 2 runs (179 to 180 atoms): 801 to 909 s each on 16 vCPUs (AMD EPYC)."]}